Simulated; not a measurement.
{"formula": "AgBi2S3F", "space_group": "P2_1/m", "property": "band gap under pressure", "method": {"name": "r²SCAN, from cells of slightly less and more volume with the shape and atoms relaxed, at 0 K", "program": "dft", "known_error": "In our tests of r²SCAN on nine mostly stiff crystals without moments, the gap's dE/d ln V was on average 1.0 eV from the measured one and its dE/dP 7 meV per GPa, though a soft crystal's error per GPa can be many times that."}, "notes": ["The slopes leave out spin–orbit coupling, which can change them.", "The remaining notes are on the crystal's structure and ground state.", "r²SCAN puts Cu's and Ag's filled d levels too high, so such a compound's gap is typically 0.6 to 1.1 eV too narrow, and can close.", "With spin–orbit coupling a gap in r²SCAN is usually too narrow, so it needn't be nearer the real one than the gap without."], "caution": "Some of these results are doubtful; see the notes after them.", "values": {"gap_slope_with_pressure_meV_per_GPa": null, "gap_slope_with_log_volume_eV": null, "least_direct_gap_slope_with_log_volume_eV": null, "hydrostatic_bulk_modulus_GPa": 37.8}, "structure": {"cell": {"a": 7.356, "b": 3.955, "c": 10.937, "beta": 106.15}, "sites": [["Ag", "2e", 0.0375, 0.25, 0.4048], ["Bi", "2e", 0.2139, 0.25, 0.947], ["Bi", "2e", 0.5115, 0.25, 0.3357], ["S", "2e", 0.0447, 0.25, 0.1463], ["S", "2e", 0.23, 0.25, 0.682], ["S", "2e", 0.7007, 0.25, 0.5736], ["F", "2e", 0.6109, 0.25, 0.9477]], "relaxed_in": "r²SCAN", "starting_structure": "a calculated one from the Open Quantum Materials Database"}, "ground_state": {"method": "r²SCAN", "program": "dft", "energy_above_hull_meV_per_atom": 48, "band_gap_eV": 0.99, "band_gap_with_spin_orbit_eV": 0.82, "magnetic_order": "none"}, "notes_on_the_results": {"notes": ["With 2% less and more volume (steps of 0.02 in ln V), and the shape and atoms relaxed, the pressure changes by +0.87 and −0.64 GPa, which is a bulk modulus of 37.8 GPa. Each 1% of volume changes a by −0.18%, b by 0.14% and c by 0.96%, and the angles too.", "The r²SCAN gap changes by −95 meV when squeezed and by +62 meV when stretched. Those make no single slope. The squeezed side alone gives a dE/d ln V of 4.75 eV and the stretched side 3.09, and neither counts as a result.", "The least direct gap changes by −160 meV when squeezed and by +108 meV when stretched. Those make no single slope. The squeezed side alone gives a dE/d ln V of 8.00 eV and the stretched side 5.40, and neither counts as a result."]}, "run_times": {"this_property": ["r²SCAN relaxation in a fixed cell, 9 runs (14 atoms, 140 k-points): from 20 s (5 steps) to 39 s (8 steps) on 16 vCPUs (AMD EPYC), summing to 4.2 min.", "r²SCAN single point with band energies, 3 runs (14 atoms): from 7 s (30 k-points, bands at 52 k-points) to 12 s (80 k-points, bands at 51 k-points) on 16 vCPUs (AMD EPYC), summing to 27 s.", "Together these used 74 vCPU-minutes."]}}